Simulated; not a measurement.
{"material": "amorphous Hf₅₇Ti₄₃ oxide", "family": "amorphous high-κ oxides", "design": {"base": "Hf", "second": "Ti", "second_percent": 43, "third": null, "third_percent": 0, "fourth": null, "fourth_percent": 0, "nitrogen": 0}, "nominal_atomic_percent": {"Hf": 19.0, "O": 66.67, "Ti": 14.33}, "method": "One cell of this glass, which learned potentials quenched from the melt and DFT then relaxed. One cell's values scatter about the glass's. Springs kept the hot anions from pairing. So fast a quench leaves more disorder than a real glass has, and the composition may really crystallise or unmix. VASP then calculated the cells in r²SCAN+rVV10 at one k-point, without spin. A cell counts as relaxed if no force is over 0.15 eV/Å. A learned potential proposes how the ions follow a strain or a field, and directions in which it slides are pinned. That can leave one cell's modulus a fifth too high. The moduli are Voigt's averages, an upper bound. Neighbours are counted within 1.32 times the cation's usual distance to its three nearest anions, and their means are over the cations. The mean bond length averages each kind of bond's median. The formation energy is from the elements' crystals and molecules, whose runs had their own cutoff and k-meshes, with no correction. The electrons' responses are plain r²SCAN's. The spectrum is of independent electrons on a finer mesh, with the empty bands raised by HSE06's shift. Tauc's line is fitted where α is 30,000 to 200,000 per cm, and no gap is given where it ends well below the cells' lowest transitions. The index is at 633 nm, from ε∞ in a finite field, with that spectrum's dispersion.", "check_against_measurements": {"summary": "Against measurements on dense films and bulk glasses of oxides and oxynitrides, this method's mean error, and its root-mean-square error in a change, were: density 1% low and 5% (45 cases); Young's modulus 18% low and 21% (29 cases); index 1% high and 3% (34 cases); dielectric constant κ 3% low and 37% (76 cases); Tauc gap 13% low and 23% (31 cases, and 1 with no value). Over amorphous materials of all sorts, they were 1% high and 2% for 50 bond lengths, and 1% high and 13% for 53 coordination numbers. No formation energy or thermal conductivity was compared.", "properties": {"density": {"bar": "met", "least_change_taken_as_resolved": "12%"}, "Young's modulus": {"bar": "missed, with an error in a change of 21% (23% among films), against a bar of 11% and 64% for predicting no change", "least_change_taken_as_resolved": "26%"}, "refractive index": {"bar": "missed, with an error in a change of 4.1% among films, against a bar of 3.5% and 19% for predicting no change", "least_change_taken_as_resolved": "7%"}, "dielectric constant κ": {"bar": "missed, with an error in a change of 37% (45% among films), against a bar of 15% and 90% for predicting no change", "least_change_taken_as_resolved": "57%"}, "Tauc gap": {"bar": "missed, with an error in a change of 23%, against a bar of 9% and 39% for predicting no change", "least_change_taken_as_resolved": "26%"}, "mean bond length": {"bar": "missed, with an error in a change of 2.7% among films, against a bar of 2% and 22% for predicting no change", "least_change_taken_as_resolved": "4%"}, "mean coordination number": {"bar": "missed, with an error in a change of 13% (15% among films), against a bar of 10% and 69% for predicting no change", "least_change_taken_as_resolved": "17%"}}}, "atoms_in_the_cell": {"Hf": 19, "O": 66, "Ti": 14}, "density_g_per_cm3": 6.926, "youngs_modulus_gpa": 121.437, "mean_coordination": 6.061, "mean_bond_length_angstrom": 2.043, "formation_energy_ev_per_atom": -3.531, "static_dielectric_constant": 19.062, "refractive_index": 2.155, "tauc_gap_ev": 4.402, "bulk_modulus_gpa": 92.527, "shear_modulus_gpa": 47.39, "electronic_dielectric_constant": 4.455, "hse06_gap_between_levels_at_gamma_ev": 4.266, "failures": [], "structure_from_the_learned_potential": {"cubic_cell_side_angstrom": 10.722, "positions_angstrom": {"Hf": [[5.226, 3.816, 10.036], [1.715, 9.574, 4.522], [5.576, 0.738, 8.503], [8.59, 3.685, 0.815], [4.416, 7.88, 10.308], [10.59, 1.25, 10.148], [9.399, 6.527, 1.714], [3.915, 1.379, 4.805], [8.307, 9.095, 9.767], [0.32, 9.318, 7.711], [2.624, 6.996, 2.501], [4.481, 9.639, 2.598], [9.03, 4.175, 5.771], [5.356, 2.135, 2.209], [0.088, 1.452, 5.137], [7.452, 1.23, 5.297], [1.436, 5.093, 0.12], [3.81, 4.836, 4.628], [4.028, 8.972, 7.035]], "O": [[3.686, 0.9, 2.641], [10.483, 2.814, 6.686], [2.509, 8.989, 2.682], [3.956, 5.421, 2.616], [2.101, 8.921, 6.477], [7.242, 3.257, 6.139], [2.224, 3.433, 7.645], [5.575, 1.781, 0.081], [0.833, 0.377, 3.448], [8.653, 1.959, 10.317], [2.649, 6.78, 0.423], [0.736, 6.204, 1.918], [5.457, 5.404, 5.657], [2.002, 5.481, 3.931], [10.004, 10.228, 9.398], [7.456, 2.285, 1.892], [10.68, 5.124, 5.024], [5.763, 2.698, 8.332], [8.433, 10.112, 0.986], [4.239, 3.116, 6.045], [1.592, 3.669, 1.629], [1.802, 9.184, 9.217], [3.652, 7.246, 8.417], [9.591, 4.951, 7.587], [3.218, 4.398, 9.965], [4.914, 4.957, 8.21], [7.278, 4.269, 10.02], [4.16, 0.478, 6.873], [0.429, 3.109, 9.624], [8.335, 10.548, 4.138], [10.047, 4.966, 0.212], [10.336, 1.989, 1.425], [6.482, 8.092, 10.15], [6.87, 0.477, 6.968], [1.17, 0.782, 8.329], [9.029, 8.577, 7.906], [1.009, 7.735, 4.241], [8.914, 7.363, 10.634], [7.532, 6.394, 8.367], [3.557, 1.306, 9.179], [2.635, 5.657, 6.361], [1.245, 5.548, 8.807], [0.948, 2.813, 3.817], [5.396, 5.967, 10.578], [4.71, 7.669, 1.72], [7.624, 5.612, 1.286], [9.502, 4.605, 2.723], [1.592, 0.733, 0.478], [8.265, 6.136, 5.724], [4.066, 3.102, 3.608], [0.124, 7.299, 6.893], [6.424, 6.138, 3.432], [5.684, 8.203, 6.368], [5.44, 3.957, 1.381], [5.871, 1.405, 4.194], [3.757, 10.001, 4.64], [4.495, 9.604, 8.884], [8.779, 8.061, 2.778], [0.009, 10.301, 5.929], [3.966, 7.188, 4.407], [6.154, 8.828, 3.661], [6.165, 10.712, 1.915], [9.065, 2.357, 4.678], [7.033, 10.663, 9.625], [2.078, 1.314, 5.717], [3.816, 9.68, 0.522]], "Ti": [[5.646, 3.928, 6.845], [0.582, 4.484, 3.146], [3.111, 5.483, 8.231], [0.462, 3.947, 8.073], [1.215, 1.753, 2.118], [5.581, 5.84, 1.907], [8.918, 6.739, 7.254], [7.352, 0.875, 0.54], [2.753, 10.484, 9.993], [7.722, 9.533, 2.829], [7.26, 6.248, 10.127], [5.72, 7.255, 4.795], [1.105, 6.472, 5.554], [2.587, 1.648, 7.597]]}}, "structure_relaxed_by_dft": {"cubic_cell_side_angstrom": 10.705, "positions_angstrom": {"Hf": [[5.2, 3.802, 10.027], [1.731, 9.576, 4.505], [5.56, 0.723, 8.503], [8.577, 3.665, 0.828], [4.419, 7.86, 10.297], [10.555, 1.248, 10.119], [9.392, 6.514, 1.703], [3.913, 1.378, 4.804], [8.3, 9.063, 9.749], [0.311, 9.331, 7.686], [2.611, 6.985, 2.504], [4.511, 9.587, 2.627], [9.003, 4.193, 5.725], [5.348, 2.117, 2.223], [0.062, 1.447, 5.09], [7.45, 1.24, 5.304], [1.434, 5.085, 0.108], [3.846, 4.847, 4.598], [4.009, 8.97, 7.028]], "O": [[3.704, 0.873, 2.681], [10.456, 2.856, 6.618], [2.533, 8.983, 2.684], [3.916, 5.404, 2.577], [2.083, 8.899, 6.456], [7.245, 3.242, 6.156], [2.206, 3.427, 7.625], [5.543, 1.752, 0.09], [0.823, 0.376, 3.422], [8.631, 1.944, 10.3], [2.639, 6.786, 0.416], [0.732, 6.184, 1.924], [5.462, 5.406, 5.705], [2.015, 5.457, 3.945], [10.029, 10.152, 9.446], [7.438, 2.274, 1.888], [10.647, 5.156, 4.977], [5.733, 2.686, 8.337], [8.401, 10.074, 0.993], [4.241, 3.126, 6.025], [1.573, 3.662, 1.619], [1.854, 9.239, 9.167], [3.647, 7.238, 8.402], [9.577, 4.984, 7.538], [3.195, 4.372, 9.956], [4.897, 4.943, 8.218], [7.26, 4.261, 10.011], [4.127, 0.48, 6.874], [0.413, 3.113, 9.597], [8.362, 10.554, 4.142], [10.024, 4.953, 0.214], [10.293, 2.007, 1.412], [6.485, 8.066, 10.177], [6.832, 0.475, 6.961], [1.047, 0.825, 8.24], [8.997, 8.609, 7.862], [1.054, 7.718, 4.21], [8.934, 7.346, 10.612], [7.529, 6.417, 8.357], [3.501, 1.287, 9.161], [2.649, 5.665, 6.344], [1.241, 5.546, 8.785], [0.953, 2.807, 3.802], [5.371, 5.943, 10.557], [4.716, 7.642, 1.726], [7.609, 5.619, 1.287], [9.478, 4.591, 2.718], [1.576, 0.752, 0.472], [8.213, 6.162, 5.692], [4.078, 3.099, 3.594], [0.114, 7.304, 6.872], [6.366, 6.025, 3.457], [5.67, 8.197, 6.372], [5.437, 3.937, 1.378], [5.876, 1.396, 4.204], [3.78, 9.962, 4.662], [4.537, 9.576, 8.88], [8.793, 8.048, 2.785], [10.704, 10.289, 5.909], [4.003, 7.159, 4.4], [6.196, 8.768, 3.656], [6.168, 10.694, 1.947], [9.042, 2.383, 4.635], [7.048, 10.646, 9.605], [2.061, 1.296, 5.685], [3.861, 9.657, 0.552]], "Ti": [[5.641, 3.915, 6.853], [0.584, 4.488, 3.148], [3.103, 5.481, 8.204], [0.431, 3.949, 8.038], [1.195, 1.764, 2.103], [5.564, 5.803, 1.899], [8.894, 6.768, 7.215], [7.324, 0.852, 0.546], [2.784, 10.477, 10.04], [7.746, 9.522, 2.84], [7.251, 6.229, 10.116], [5.756, 7.222, 4.822], [1.11, 6.479, 5.543], [2.524, 1.633, 7.571]]}}, "run_times": ["melt and quench on the learned potential PET-MAD-S 1.6 (with VASP's single points, to correct its pressure), 4 runs (99 atoms): 7,879 to 8,243 s each on 4 vCPUs (AMD EPYC).", "r²SCAN+rVV10 relaxation in VASP, 6 runs (99 to 102 atoms): 317 to 4,921 s each on 16 vCPUs (AMD EPYC, Intel Xeon).", "r²SCAN response to a field in VASP, 4 runs (99 to 102 atoms): 1,523 to 2,436 s each on 16 vCPUs (AMD EPYC).", "r²SCAN+rVV10 force constants in VASP, 4 runs (99 to 102 atoms): 743 to 2,047 s each on 16 vCPUs (AMD EPYC).", "r²SCAN+rVV10 elastic constants in VASP, 6 runs (99 to 102 atoms): 1,845 to 4,396 s each on 16 vCPUs (AMD EPYC, Intel Xeon).", "HSE06 levels in VASP, 4 runs (99 to 102 atoms): 198 to 542 s each on 16 vCPUs (AMD EPYC, Intel Xeon).", "r²SCAN optical spectrum in VASP, 4 runs (99 to 102 atoms): 709 to 1,212 s each on 16 vCPUs (AMD EPYC).", "melt and quench on the learned potential PET-MAD-S 1.6, 2 runs (102 atoms): 4,275 to 4,494 s each on 4 vCPUs (Intel Xeon)."]}